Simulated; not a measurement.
{"formula": "C5H4CaN2O5", "space_group": "P2_1/c", "property": "orbital make-up of the electronic states", "method": {"name": "r²SCAN+rVV10, with Löwdin's projections of the states", "program": "our DFT code", "known_error": "In our tests on 61 crystals, our DFT code and VASP agreed within 0.05 eV on a centre and 1 point on a share nine times in ten, but another choice of orbitals often changes a share by 10 to 60% of itself, and typically moves a centre by 0.1 eV, or by 0.3 for an early metal's d and 0.7 for a metal's p."}, "notes": ["Our DFT code projects the states on free atoms' orbitals, made orthogonal by Löwdin's method, and our own script averages over energy, so counts and shares are approximate.", "A shell's centre is the mean energy of the middle 80% of its filled states, over all its element's atoms, and its marks are the means around their 10% and 90% points. Its count includes its share of the bonds, so a formally empty shell has one too.", "Energies are from the valence-band top, and states are counted down to −12 eV. A shell may have gaps between its marks, so its centre is a mean and needn't be a level. Weight in a distant band can pull a mark far out, and the centre too.", "The shares of the highest filled and the lowest empty state are means over any states that are degenerate with them. Those within 0.3 eV can differ, since a flatter band nearby can outweigh that state.", "The rest of the states lies in shells that aren't named, such as most elements' outer s, or in no orbital, as between the atoms. Most metals' empty p shells aren't projected on, so their neighbours' counts and shares take in part of that weight.", "The empty d shell of Ca is projected on for the shares, and not for the counts.", "The d shell of Ca is wide enough to take in part of the neighbours' states, so its weight in the filled states can be too high.", "The remaining notes are on the crystal's structure and ground state.", "The gap in r²SCAN+rVV10 is typically 20 to 30% too narrow, by our tests."], "caution": "Some of these results are doubtful; see the notes after them.", "structure": {"cell": {"a": 6.302, "b": 9.731, "c": 11.205, "beta": 109.73}, "sites": [["Ca", "4e", 0.0862, 0.054, 0.1728], ["C", "4e", 0.0967, 0.231, 0.9083], ["C", "4e", 0.1952, 0.1385, 0.4712], ["C", "4e", 0.2371, 0.5812, 0.9705], ["C", "4e", 0.323, 0.1, 0.5943], ["C", "4e", 0.4467, 0.1727, 0.7128], ["O", "4e", 0.0321, 0.2279, 0.7893], ["O", "4e", 0.0729, 0.1306, 0.975], ["O", "4e", 0.3113, 0.6028, 0.4244], ["O", "4e", 0.4182, 0.1979, 0.2151], ["O", "4e", 0.422, 0.6034, 0.6979], ["N", "4e", 0.147, 0.0238, 0.396], ["N", "4e", 0.3447, 0.5397, 0.0892], ["H", "4e", 0.2283, 0.6872, 0.9409], ["H", "4e", 0.381, 0.6011, 0.5163], ["H", "4e", 0.4282, 0.6217, 0.3878], ["H", "4e", 0.4291, 0.6038, 0.1649]], "relaxed_in": "r²SCAN+rVV10", "starting_structure": "a measured one from the Crystallography Open Database"}, "values": {"filled_shells": {"C 2p": {"electrons_per_atom": 2.3, "centre_eV": -5.97, "lower_mark_eV": -10.8, "upper_mark_eV": -1.1}, "O 2p": {"electrons_per_atom": 4.8, "centre_eV": -3.66, "lower_mark_eV": -7.7, "upper_mark_eV": -1.3}, "N 2p": {"electrons_per_atom": 3.7, "centre_eV": -5.09, "lower_mark_eV": -10.5, "upper_mark_eV": -1.7}, "H 1s": {"electrons_per_atom": 0.5, "centre_eV": -7.78, "lower_mark_eV": -10.5, "upper_mark_eV": -4.9}}, "shares_within_0.3_eV_of_the_valence_band_top_percent": {"C 2p": 77, "O 2p": 14, "N 2p": 8, "the rest": 1}, "shares_within_0.3_eV_of_the_conduction_band_bottom_percent": {"C 2p": 54, "O 2p": 26, "N 2p": 13, "Ca 3d": 2, "H 1s": 1, "the rest": 4}, "shares_of_the_highest_filled_state_percent": {"C 2p": 76, "O 2p": 14, "N 2p": 8, "the rest": 1}, "shares_of_the_lowest_empty_state_percent": {"C 2p": 55, "O 2p": 25, "N 2p": 13, "Ca 3d": 2, "H 1s": 1, "the rest": 4}}, "ground_state": {"method": "r²SCAN+rVV10", "program": "our DFT code", "energy_above_hull_meV_per_atom": 121, "magnetic_order": "none"}, "notes_on_the_results": {"notes": ["What a shell has below the lowest energy that is counted, as in the 2s bands of N, O and F, is left out, so its count can be short. That limit may run through a band here, so the marks and centres of C 2p, N 2p and H 1s may depend on it."]}, "run_times": {"this_property": ["Our DFT code, r²SCAN+rVV10 single point with density of states, 2 runs (68 atoms, 36 k-points, 324-point k-mesh for the density of states): 2.8 min each on 16 vCPUs (AMD EPYC).", "Of these, the runs added for the analysis of the shells (methods run: r²SCAN+rVV10) used 44 vCPU-minutes.", "Of these, the runs added for the analysis of the band edges (methods run: r²SCAN+rVV10) used 45 vCPU-minutes.", "A calculation may also rest on runs that weren't added for it."]}}